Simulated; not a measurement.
{"formula": "K2Ag2SiS4", "space_group": "Fddd", "property": "relaxed structure and formation energy", "method": {"name": "r²SCAN", "program": "dft", "known_error": "On compounds other than oxides and halides in our tests, it missed measured formation enthalpies by 0.06 eV per atom and volumes by 1.6% on average. Its competing phases and elements may have used any of our builds. Put on one zero, their energies agreed within 0.13 meV per atom in nine of ten, but about one magnetic run in fifty ended in another state."}, "notes": ["A learned potential took the relaxation's first steps, and DFT finished it. No distortion of lower symmetry was looked for, except any that an order of spins or orbitals brings, so the crystal may be unstable against one.", "The hull is built from a list of measured and predicted phases of these elements, in the same method. Most of those were relaxed by a learned potential and then loosely by DFT, which in a few left the potential's cell as it was.", "In our tests the cohesive energies of 22 transition metals missed by 0.4 eV per atom on average, and a compound carries its elements' errors in proportion.", "The formation energy is relative to bcc K, fcc Ag, diamond Si and orthorhombic S₈.", "Our list of phases has no other structure of this formula, so none was compared.", "r²SCAN puts Cu's and Ag's filled d levels too high, so such a compound's gap is typically 0.6 to 1.1 eV too narrow, and can close."], "values": {"formation_energy_eV_per_atom": -0.924, "energy_above_hull_meV_per_atom": 0, "cohesive_energy_eV_per_atom": 3.58, "band_gap_eV": 2.71, "gap_is_direct": true, "least_direct_gap_eV": 2.71, "density_g_per_cm3": 3.39, "volume_Å3_per_atom": 24.52, "magnetic_order": "none", "dimensions_of_bonding": 3, "is_polar": false, "nearest_neighbours_Å": {"Si–S": 2.15, "Ag–S": 2.41, "K–S": 3.22}, "neighbours": {"K": "6 S (2 at 3.22, 2 at 3.27 and 2 at 3.41 Å)", "Ag": "4 S (2 at 2.41 and 2 at 3.24 Å, the nearest two 166° apart) and 1 Ag at 3.03 Å [AgS₄, with angles of 78, 82, 109 and 166°; 2 more S at 3.63 Å]", "Si": "4 S at 2.15 Å [SiS₄ tetrahedron, angles 105 to 114°]", "S": "1 Si at 2.15 Å, 2 Ag at 2.41 and 3.24 Å and 3 K (1 at 3.22, 1 at 3.27 and 1 at 3.41 Å)"}, "shortest_distances_of_other_pairs_Å": {"Ag–Si": 3.51, "K–Ag": 3.68, "K–Si": 3.91}, "lowest_mixture_of_other_formulas": [{"formula": "K2SiS3", "space_group": "C2/m", "share_of_atoms": 0.593, "formation_energy_eV_per_atom": -1.305, "structure_is_by_analogy": true}, {"formula": "KAg5S3", "space_group": "P-62c", "share_of_atoms": 0.222, "formation_energy_eV_per_atom": -0.406, "structure_is_from": "the Materials Project"}, {"formula": "Ag8SiS6", "space_group": "Pna2_1", "share_of_atoms": 0.185, "formation_energy_eV_per_atom": -0.295, "structure_is_from": "the Materials Project"}], "energy_above_that_mixture_meV_per_atom": -5}, "structure": {"origin_choice": 2, "cell": {"a": 6.337, "b": 13.265, "c": 21.001}, "sites": [["K", "16g", 0.125, 0.125, 0.3116], ["Ag", "16g", 0.125, 0.125, 0.5528], ["Si", "8a", 0.125, 0.125, 0.125], ["S", "32h", 0.0604, 0.276, 0.4333]], "relaxed_in": "r²SCAN", "before_relaxation": {"source": "a guess, made by putting other elements into another crystal's structure, and relaxing or resizing it with learned potentials", "space_group": "Fddd", "origin_choice": 2, "cell": {"a": 6.312, "b": 13.338, "c": 21.035}, "sites": [["K", "16g", 0.125, 0.125, 0.311], ["Ag", "16g", 0.125, 0.125, 0.5535], ["Si", "8a", 0.125, 0.125, 0.125], ["S", "32h", 0.0606, 0.2761, 0.4331]]}}, "notes_on_the_results": {"notes": ["Through its 4 S, Ag shares edges with 2 Ag, and corners with 4 Si. Through its 4 S, Si shares corners with 8 Ag. That count leaves out K.", "The relaxed crystal is itself among the listed phases, one built by analogy with a form of K₂Ag₂GeS₄.", "No moments survive from a start with parallel spins.", "The band gap is direct, at Γ."]}, "run_times": {"relaxation_and_ground_state": ["The learned potential PET-MAD, first guess at the structure, which DFT may not use (18 atoms): 14 s on 4 vCPUs (Intel Xeon).", "r²SCAN single point, 2 runs (18 atoms): 26 s (24 k-points, spin-polarised) and 33 s (96 k-points) on 4 vCPUs (Intel Xeon).", "r²SCAN relaxation (18 atoms, 24 k-points, 5 steps): 32 s on 4 vCPUs (Intel Xeon).", "r²SCAN single point with band energies (18 atoms, 24 k-points, bands at 45 k-points): 5 s on 16 vCPUs (AMD EPYC).", "r²SCAN single point with band energies (18 atoms, 24 k-points, bands at 4 k-points): 17 s on 4 vCPUs (Intel Xeon).", "Together these used 9.5 vCPU-minutes."]}}